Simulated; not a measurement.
{"formula": "K5TlBr6", "space_group": "C2/m", "property": "band gap", "method": {"name": "HSE06, without phonons or spin–orbit coupling, but for the values that name the coupling", "program": "dft", "known_error": "In our tests on ten halides of Tl or Pb, HSE06 without spin–orbit coupling missed the measured gap by 0.3 eV on average, either way."}, "notes": ["The change that spin–orbit coupling makes to the gap is from HSE06 made self-consistent with it.", "In our tests on five halides of Tl or Pb, HSE06's gap with the coupling was 0.4 to 1.0 eV narrower than the measured one.", "Coordinates of k are in the reciprocal axes of the conventional cell."], "structure": {"cell": {"a": 8.028, "b": 13.898, "c": 8.022, "beta": 109.48}, "sites": [["K", "2a", 0, 0, 0], ["K", "4g", 0, 0.3353, 0], ["K", "4h", 0, 0.1671, 0.5], ["Tl", "2d", 0, 0.5, 0.5], ["Br", "4i", 0.2465, 0, 0.7512], ["Br", "8j", 0.2473, 0.1685, 0.2475]], "relaxed_in": "r²SCAN+rVV10", "starting_structure": "a calculated one from the Alexandria database"}, "values": {"band_gap_eV": 5.05, "gap_type": "direct", "valence_top_at": "zone-boundary point k = (0, 0, 0.5)", "conduction_bottom_at": "zone-boundary point k = (0, 0, 0.5)", "least_direct_gap_eV": 5.05, "band_gap_with_spin_orbit_eV": 4.72, "least_direct_gap_with_spin_orbit_eV": 4.72}, "ground_state": {"method": "r²SCAN+rVV10", "program": "dft", "energy_above_hull_meV_per_atom": 5, "band_gap_eV": 4.54, "band_gap_with_spin_orbit_eV": 4.19, "magnetic_order": "none"}, "run_times": {"this_property": ["HSE06 single point with band energies, 2 runs (12 atoms): 6 s (8 k-points, bands at 1 k-point) and 27 s (18 k-points, bands at 4 k-points) on 16 vCPUs.", "HSE06+SOC single point with band energies (12 atoms, 8 k-points, bands at 1 k-point): 76 s on 16 vCPUs (Intel Xeon).", "Together these used 29 vCPU-minutes."]}}